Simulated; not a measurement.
{"material": "amorphous La₆₆Si₂₅Sr₉ oxynitride with 21% N", "family": "amorphous high-κ oxides", "design": {"base": "La", "second": "Sr", "second_percent": 9, "third": "Si", "third_percent": 25, "fourth": null, "fourth_percent": 0, "nitrogen": 21}, "nominal_atomic_percent": {"La": 27.16, "N": 12.36, "O": 46.49, "Si": 10.29, "Sr": 3.7}, "method": "One cell of this glass, which learned potentials quenched from the melt and DFT then relaxed. One cell's values scatter about the glass's. Springs kept the hot anions from pairing. So fast a quench leaves more disorder than a real glass has, and the composition may really crystallise or unmix. VASP then calculated the cells in r²SCAN+rVV10 at one k-point, without spin. A cell counts as relaxed if no force is over 0.15 eV/Å. A learned potential proposes how the ions follow a strain or a field, and directions in which it slides are pinned. That can leave one cell's modulus a fifth too high. The moduli are Voigt's averages, an upper bound. Neighbours are counted within 1.32 times the cation's usual distance to its three nearest anions, and their means are over the cations. The mean bond length averages each kind of bond's median. The formation energy is from the elements' crystals and molecules, whose runs had their own cutoff and k-meshes, with no correction. The electrons' responses are plain r²SCAN's. The spectrum is of independent electrons on a finer mesh, with the empty bands raised by HSE06's shift. Tauc's line is fitted where α is 30,000 to 200,000 per cm, and no gap is given where it ends well below the cells' lowest transitions. The index is at 633 nm, from ε∞ in a finite field, with that spectrum's dispersion.", "check_against_measurements": {"summary": "Against measurements on dense films and bulk glasses of oxides and oxynitrides, this method's mean error, and its root-mean-square error in a change, were: density 1% low and 5% (45 cases); Young's modulus 18% low and 21% (29 cases); index 1% high and 3% (34 cases); dielectric constant κ 3% low and 37% (76 cases); Tauc gap 13% low and 23% (31 cases, and 1 with no value). Over amorphous materials of all sorts, they were 1% high and 2% for 50 bond lengths, and 1% high and 13% for 53 coordination numbers. No formation energy or thermal conductivity was compared.", "properties": {"density": {"bar": "met", "least_change_taken_as_resolved": "12%"}, "Young's modulus": {"bar": "missed, with an error in a change of 21% (23% among films), against a bar of 11% and 64% for predicting no change", "least_change_taken_as_resolved": "26%"}, "refractive index": {"bar": "missed, with an error in a change of 4.1% among films, against a bar of 3.5% and 19% for predicting no change", "least_change_taken_as_resolved": "7%"}, "dielectric constant κ": {"bar": "missed, with an error in a change of 37% (45% among films), against a bar of 15% and 90% for predicting no change", "least_change_taken_as_resolved": "57%"}, "Tauc gap": {"bar": "missed, with an error in a change of 23%, against a bar of 9% and 39% for predicting no change", "least_change_taken_as_resolved": "26%"}, "mean bond length": {"bar": "missed, with an error in a change of 2.7% among films, against a bar of 2% and 22% for predicting no change", "least_change_taken_as_resolved": "4%"}, "mean coordination number": {"bar": "missed, with an error in a change of 13% (15% among films), against a bar of 10% and 69% for predicting no change", "least_change_taken_as_resolved": "17%"}}}, "known_limit": "In the comparison with measurements, five of nine films with much La or Zr had a calculated κ of 1.6 to 1.8 times the measured one, though two of LaLuO₃ had a third too little. So a rise in κ that comes from adding either may not be real.", "atoms_in_the_cell": {"La": 28, "N": 12, "O": 47, "Si": 10, "Sr": 3}, "density_g_per_cm3": 5.524, "youngs_modulus_gpa": 85.068, "mean_coordination": 6.0, "mean_bond_length_angstrom": 2.378, "formation_energy_ev_per_atom": -3.098, "bulk_modulus_gpa": 79.496, "shear_modulus_gpa": 32.183, "failures": [], "structure_from_the_learned_potential": {"cubic_cell_side_angstrom": 11.706, "positions_angstrom": {"La": [[0.191, 4.434, 7.55], [1.642, 10.12, 1.75], [2.492, 1.546, 8.295], [8.202, 10.245, 5.429], [4.857, 3.068, 10.512], [8.467, 1.384, 10.863], [7.163, 2.465, 2.314], [10.619, 8.141, 3.071], [7.773, 3.79, 7.73], [11.438, 8.098, 10.968], [6.27, 7.631, 8.742], [2.376, 6.926, 4.75], [2.406, 6.176, 9.82], [7.36, 5.884, 0.886], [5.448, 11.222, 2.542], [3.052, 9.827, 8.836], [4.731, 9.61, 5.72], [1.508, 10.923, 5.266], [9.735, 4.092, 4.508], [6.027, 0.336, 8.122], [4.255, 1.578, 5.119], [8.207, 9.437, 0.222], [10.574, 4.225, 0.811], [4.099, 4.703, 6.937], [9.671, 7.554, 7.375], [10.602, 1.119, 7.552], [6.717, 6.608, 5.134], [9.899, 0.128, 2.435]], "N": [[10.976, 9.526, 1.151], [6.531, 9.078, 4.128], [1.77, 1.832, 4.391], [1.12, 8.256, 8.968], [6.215, 0.196, 5.571], [3.164, 1.856, 11.579], [0.683, 4.569, 4.821], [7.718, 0.326, 1.131], [1.899, 5.988, 2.634], [8.369, 7.918, 2.133], [3.501, 4.082, 4.725], [0.862, 3.422, 2.181]], "O": [[9.548, 6.291, 11.358], [6.198, 9.323, 1.47], [9.327, 3.966, 10.16], [3.437, 11.525, 6.831], [10.881, 5.984, 9.117], [7.562, 8.209, 6.716], [8.176, 1.297, 6.91], [5.919, 6.903, 2.512], [2.06, 7.99, 0.618], [7.786, 10.916, 9.615], [0.687, 0.592, 2.169], [6.855, 2.33, 9.407], [10.209, 11.703, 9.704], [2.024, 11.188, 10.673], [6.244, 5.484, 7.252], [4.515, 7.175, 5.62], [0.748, 5.885, 0.06], [4.358, 0.188, 9.846], [0.062, 7.56, 6.333], [3.325, 4.223, 9.171], [1.254, 8.938, 3.672], [3.558, 10.855, 3.976], [9.535, 10.34, 7.523], [7.197, 3.009, 5.16], [2.069, 6.297, 7.307], [6.785, 7.643, 11.027], [3.375, 5.744, 0.362], [8.334, 6.057, 8.888], [10.03, 3.407, 6.835], [6.04, 3.819, 0.693], [3.91, 10.861, 0.687], [2.32, 8.872, 6.585], [10.162, 1.959, 0.613], [0.348, 2.472, 8.92], [1.979, 3.18, 6.719], [10.936, 5.552, 2.842], [4.056, 7.751, 9.643], [8.976, 5.933, 5.715], [8.337, 0.878, 4.163], [8.612, 4.3, 2.225], [0.825, 0.146, 7.222], [5.09, 1.814, 2.91], [4.715, 2.365, 7.434], [10.819, 1.977, 3.709], [9.543, 8.988, 9.761], [5.329, 9.683, 7.987], [10.073, 10.121, 4.177]], "Si": [[2.003, 6.377, 1.021], [9.282, 10.466, 9.119], [1.969, 3.424, 5.061], [7.434, 1.398, 5.431], [0.654, 1.971, 3.104], [3.421, 0.236, 11.233], [9.5, 5.557, 9.897], [0.714, 4.868, 3.12], [6.801, 8.316, 2.654], [1.299, 7.805, 7.372]], "Sr": [[3.565, 3.64, 2.048], [0.554, 1.346, 11.281], [4.556, 8.075, 0.322]]}}, "structure_relaxed_by_dft": {"cubic_cell_side_angstrom": 11.718, "positions_angstrom": {"La": [[0.211, 4.434, 7.602], [1.629, 10.112, 1.705], [2.484, 1.539, 8.277], [8.228, 10.24, 5.386], [4.855, 3.082, 10.544], [8.469, 1.374, 10.895], [7.22, 2.457, 2.374], [10.633, 8.148, 3.055], [7.758, 3.795, 7.762], [11.427, 8.068, 10.961], [6.28, 7.665, 8.754], [2.344, 6.939, 4.748], [2.419, 6.172, 9.826], [7.357, 5.873, 0.906], [5.423, 11.236, 2.465], [3.045, 9.83, 8.868], [4.728, 9.635, 5.715], [1.473, 10.942, 5.231], [9.773, 4.12, 4.532], [6.023, 0.346, 8.133], [4.275, 1.569, 5.111], [8.192, 9.432, 0.211], [10.559, 4.223, 0.831], [4.088, 4.701, 6.95], [9.666, 7.553, 7.371], [10.598, 1.133, 7.612], [6.706, 6.623, 5.159], [9.934, 0.122, 2.438]], "N": [[11.002, 9.523, 1.138], [6.522, 9.096, 4.132], [1.763, 1.835, 4.395], [1.128, 8.265, 8.996], [6.248, 0.2, 5.581], [3.264, 1.849, 0.003], [0.705, 4.574, 4.796], [7.737, 0.273, 1.175], [1.924, 5.985, 2.617], [8.389, 7.956, 2.147], [3.52, 4.064, 4.741], [0.893, 3.412, 2.143]], "O": [[9.547, 6.277, 11.379], [6.188, 9.307, 1.472], [9.333, 3.952, 10.16], [3.439, 11.558, 6.83], [10.884, 6.001, 9.127], [7.539, 8.223, 6.712], [8.159, 1.354, 6.979], [5.95, 6.892, 2.538], [2.059, 7.975, 0.594], [7.737, 10.881, 9.626], [0.698, 0.577, 2.2], [6.851, 2.349, 9.465], [10.148, 11.703, 9.702], [1.994, 11.322, 10.656], [6.228, 5.493, 7.307], [4.483, 7.178, 5.608], [0.75, 5.853, 0.045], [4.339, 0.256, 9.833], [0.052, 7.571, 6.35], [3.259, 4.177, 9.174], [1.288, 8.937, 3.654], [3.566, 10.886, 3.971], [9.485, 10.349, 7.506], [7.241, 3.005, 5.129], [2.054, 6.299, 7.323], [6.776, 7.626, 11.038], [3.395, 5.735, 0.335], [8.331, 6.06, 8.898], [10.048, 3.442, 6.863], [6.105, 3.8, 0.7], [3.907, 10.789, 0.594], [2.307, 8.893, 6.599], [10.169, 1.965, 0.622], [0.366, 2.474, 8.958], [1.972, 3.178, 6.719], [10.972, 5.548, 2.821], [4.059, 7.752, 9.652], [8.983, 5.985, 5.689], [8.428, 0.858, 4.239], [8.612, 4.316, 2.245], [0.784, 0.158, 7.175], [5.134, 1.816, 2.921], [4.767, 2.395, 7.413], [10.819, 2.04, 3.663], [9.53, 8.973, 9.74], [5.286, 9.71, 8.002], [10.157, 10.135, 4.186]], "Si": [[2.011, 6.358, 1.002], [9.239, 10.458, 9.108], [1.974, 3.424, 5.062], [7.475, 1.398, 5.463], [0.659, 1.987, 3.103], [3.432, 0.252, 11.241], [9.502, 5.551, 9.907], [0.743, 4.859, 3.091], [6.816, 8.328, 2.67], [1.292, 7.818, 7.394]], "Sr": [[3.61, 3.646, 2.065], [0.667, 1.532, 11.392], [4.563, 8.055, 0.322]]}}, "run_times": ["melt and quench on the learned potential PET-MAD-S 1.6 (with VASP's single points, to correct its pressure), 6 runs (97 to 102 atoms): 8,352 to 12,024 s each on 4 vCPUs (AMD EPYC).", "r²SCAN+rVV10 relaxation in VASP, 6 runs (97 to 102 atoms): 339 to 1,983 s each on 16 vCPUs (AMD EPYC, Intel Xeon).", "r²SCAN response to a field in VASP, 4 runs (97 to 102 atoms): 2,651 to 4,589 s each on 16 vCPUs (AMD EPYC, Intel Xeon).", "r²SCAN+rVV10 force constants in VASP, 4 runs (97 to 102 atoms): 1,047 to 1,506 s each on 16 vCPUs (AMD EPYC, Intel Xeon).", "r²SCAN+rVV10 elastic constants in VASP, 6 runs (97 to 102 atoms): 2,400 to 5,164 s each on 16 vCPUs (AMD EPYC, Intel Xeon).", "HSE06 levels in VASP, 4 runs (97 to 102 atoms): 399 to 513 s each on 16 vCPUs (AMD EPYC, Intel Xeon).", "r²SCAN optical spectrum in VASP, 4 runs (97 to 102 atoms): 1,086 to 2,018 s each on 16 vCPUs (AMD EPYC).", "r²SCAN response to a field in VASP (again, by damped steps, as the Born charges had missed their sum rule) (100 atoms): 3,193 s on 16 vCPUs (Intel Xeon)."]}